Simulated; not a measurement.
{"formula": "Rb3KAu2Bi2", "space_group": "Pm", "property": "relaxed structure and formation energy", "method": {"name": "r²SCAN+rVV10", "program": "dft"}, "notes": ["A learned potential took the relaxation's first steps, and DFT finished it. No distortion of lower symmetry was looked for, except any that an order of spins or orbitals brings, so the crystal may be unstable against one.", "The values with spin–orbit coupling rest on a further run, with no atom moved. All the others leave it out. In our tests on four compounds of Pb, formation energies lay 0.12 eV per atom below measured enthalpies on average without the coupling, and 0.03 below with it.", "The hull is built from a list of measured and predicted phases of these elements, in the same method. Most of those were relaxed by a learned potential and then loosely by DFT, which in a few left the potential's cell as it was.", "In our tests the cohesive energies of 22 transition metals missed by 0.4 eV per atom on average, and a compound carries its elements' errors in proportion.", "Without spin–orbit coupling, which lowers free atoms of Tl, Pb, Bi and Po, the cohesive energy is too high.", "A label such as Rb1 counts that element's sites, in the structure's order.", "The formation energy is relative to bcc Rb, bcc K, fcc Au and rhombohedral Bi.", "Our list of phases has no other structure of this formula, so none was compared.", "Without spin–orbit coupling, the gap in r²SCAN+rVV10 of a compound of Pb, Bi or Po can be far wider than the real one, as it is in PbTe and Bi₂Te₃.", "With spin–orbit coupling a gap in r²SCAN+rVV10 is usually too narrow, so it needn't be nearer the real one than the gap without."], "structure": {"cell": {"a": 6.551, "b": 6.85, "c": 6.991, "beta": 108.44}, "sites": [["Rb", "1a", 0, 0, 0], ["Rb", "1a", 0.35, 0, 0.677], ["Rb", "1b", 0.3386, 0.5, 0.3894], ["K", "1b", 0.6854, 0.5, 0.0649], ["Au", "2c", 0.8477, 0.2532, 0.5257], ["Bi", "1a", 0.5857, 0, 0.2544], ["Bi", "1b", 0.1013, 0.5, 0.8122]], "relaxed_in": "r²SCAN+rVV10", "before_relaxation": {"source": "a calculated one from the Open Quantum Materials Database", "space_group": "Pm", "cell": {"a": 6.857, "b": 7.088, "c": 6.951, "beta": 108.54}, "sites": [["Rb", "1a", 0, 0, 0], ["Rb", "1a", 0.3418, 0, 0.6628], ["Rb", "1b", 0.353, 0.5, 0.358], ["K", "1b", 0.6943, 0.5, 0.0214], ["Au", "2c", 0.8483, 0.2517, 0.5051], ["Bi", "1a", 0.5834, 0, 0.2414], ["Bi", "1b", 0.1075, 0.5, 0.7796]]}}, "values": {"formation_energy_eV_per_atom": -0.485, "energy_above_hull_meV_per_atom": 2, "cohesive_energy_eV_per_atom": 2.5, "band_gap_eV": 1.24, "gap_is_direct": true, "least_direct_gap_eV": 1.24, "density_g_per_cm3": 6.18, "volume_Å3_per_atom": 37.2, "magnetic_order": "none", "formation_energy_with_spin_orbit_eV_per_atom": -0.463, "band_gap_with_spin_orbit_eV": 1.09, "least_direct_gap_with_spin_orbit_eV": 1.22, "dimensions_of_bonding": 3, "is_polar": true, "nearest_neighbours_Å": {"Au–Bi": 2.74, "K–Au": 3.49, "Rb–Au": 3.57}, "neighbours": {"Rb1": "2 Au at 3.59 Å, 4 Bi (1 at 3.68, 1 at 3.69 and 2 at 3.80 Å), 5 Rb (1 at 3.69 and 4 at 4.14 to 4.56 Å) and 2 K at 4.10 Å [2 more Au at 4.45 Å]", "Rb2": "4 Au (2 at 3.57 and 2 at 4.12 Å), 5 Rb at 3.69 to 4.56 Å, 4 Bi (1 at 3.74, 1 at 3.84 and 2 at 4.03 Å) and 2 K at 4.49 Å", "Rb3": "4 Au (2 at 3.59 and 2 at 4.01 Å), 3 K (1 at 3.68, 1 at 4.16 and 1 at 4.55 Å), 4 Bi (1 at 3.75, 1 at 3.84 and 2 at 4.03 Å) and 4 Rb (2 at 3.96 and 2 at 4.50 Å)", "K": "2 Au at 3.49 Å, 4 Bi (1 at 3.67, 1 at 3.69 and 2 at 3.80 Å) and 7 Rb at 3.68 to 4.55 Å", "Au": "2 Bi at 2.74 Å (177° apart), 2 Au at 3.38 and 3.47 Å, 1 K at 3.49 Å and 5 Rb at 3.57 to 4.12 Å", "Bi1 and Bi2": "2 Au at 2.74 Å (76 to 79° apart), 6 Rb at 3.68 to 4.03 Å and 2 K at 3.67 to 3.80 Å"}, "lowest_mixture_of_other_formulas": [{"formula": "Rb2AuBi", "space_group": "Cmcm", "share_of_atoms": 0.5, "formation_energy_eV_per_atom": -0.485, "structure_is_by_analogy": true}, {"formula": "RbKAuBi", "space_group": "P2_1/m", "share_of_atoms": 0.5, "formation_energy_eV_per_atom": -0.489, "structure_is_from": "OQMD"}], "energy_above_that_mixture_meV_per_atom": 2}, "notes_on_the_results": {"notes": ["No moments survive from a start with parallel spins.", "The band gap is direct, at Γ. The valence bands are as high at the zone-boundary point k = (0.5, 0, −0.5), to within 0.01 eV. Here k is in the reciprocal axes of the conventional cell."], "on_the_method": {"known_error": "On compounds with a large volume per atom in our tests, it missed measured formation enthalpies by 0.06 eV per atom and volumes by 1.7% on average. Its competing phases and elements may have used any of our builds. Put on one zero, their energies agreed within 0.13 meV per atom in nine of ten, but about one magnetic run in fifty ended in another state."}}, "run_times": {"relaxation_and_ground_state": ["The learned potential PET-MAD, first guess at the structure, which DFT may not use (8 atoms): 15 s on 4 vCPUs (AMD EPYC).", "r²SCAN+rVV10 single point, 2 runs (8 atoms): 10 s (3×3×3 k-mesh) and 17 s (36 k-points, spin-polarised) on 4 vCPUs (AMD EPYC).", "r²SCAN+rVV10 relaxation, 2 runs (8 atoms): 9 s (36 k-points, 6 steps) and 10 s (150 k-points, 2 steps) on 16 vCPUs (AMD EPYC).", "r²SCAN+rVV10 single point with band energies (8 atoms, 36 k-points, bands at 98 k-points): 12 s on 16 vCPUs (AMD EPYC).", "r²SCAN+rVV10 single point with band energies (8 atoms, 36 k-points, bands at 22 k-points): 14 s on 4 vCPUs (AMD EPYC).", "r²SCAN+rVV10+SOC single point with band energies (8 atoms, 3×3×3 k-mesh, bands at 10 k-points): 7 s on 16 vCPUs (AMD EPYC).", "r²SCAN+rVV10+SOC single point with band energies (8 atoms, 3×3×3 k-mesh, with a search for the band edges over many further k-points): 82 s on 4 vCPUs (Intel Xeon).", "Together these used 19 vCPU-minutes."]}}